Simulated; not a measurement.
{"formula": "MnWO4", "space_group": "P2/c", "property": "the elastic constants, and the bulk, shear and Young's moduli", "method": {"name": "small strains, starting from the crystal as relaxed in r²SCAN+D3", "program": "our DFT code", "run_in": "r²SCAN+D3", "as_run": ["Our DFT code strained the relaxed crystal, in r²SCAN+D3."], "in_general": "The cell is strained slightly along each independent direction, its atoms are relaxed, and the elastic constants are read from the stresses, in the ground state's own method and magnetic order. The moduli are Hill's means for a dense polycrystal at 0 K. They say how a perfect crystal gives at first, and nothing of when it yields or breaks. Our DFT code, VASP or ABINIT gives the forces and stresses, and our own scripts fit the constants to them. Outside our DFT code they also relax the atoms, and they correct VASP's stress for its cutoff."}, "notes": ["Our DFT code strained the relaxed crystal, in r²SCAN+D3."], "caution": "Some of these results are doubtful; see the notes after them.", "values": {"bulk_modulus_in_GPa": 144, "shear_modulus_in_GPa": 59, "Young's_modulus_in_GPa": 156}, "structure": {"cell": {"a": 4.759, "b": 5.723, "c": 4.971, "beta": 91.01}, "sites": [["Mn", "2e", 0, 0.1795, 0.25], ["W", "2f", 0.5, 0.6805, 0.25], ["O", "4g", 0.2456, 0.124, 0.6019], ["O", "4g", 0.286, 0.3956, 0.0592]], "relaxed_in": "r²SCAN+D3", "starting_structure": "a measured one from the Crystallography Open Database"}, "notes_on_the_results": {"notes": ["Elastic constants in GPa (atoms relaxed under strains of about 1%, x along a and y in the plane of a and b): C₁₁ = 209, C₁₂ = 99.6, C₁₃ = 112, C₂₂ = 198, C₂₃ = 99.3, C₃₃ = 282, C₄₄ = 69.0, C₅₅ = 75.6, C₆₆ = 42.0, C₁₅ = 6.8, C₂₅ = −9.7, C₃₅ = 17.7, C₄₆ = −15.9.", "A polycrystal, by Hill's mean: bulk modulus 144 GPa, shear modulus 59.3 GPa, Young's modulus 156 GPa, Poisson's ratio 0.32."], "on_the_method": {"caveats": ["D3's coefficients change steeply with this crystal's size, which may have given it a false cell, energy, modulus or magnetic order."]}}, "run_times": {"this_calculation": ["Our DFT code, r²SCAN+D3 relaxation in a fixed cell for the elastic constants, 9 runs (24 atoms, 72 k-points, spin-polarised): from 16 s (1 step) to 2.1 min (7 steps) on 16 vCPUs, summing to 10 min."]}}